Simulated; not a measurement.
{"formula": "Mo9Se11", "space_group": "P6_3/m", "property": "orbital make-up of the electronic states", "method": {"name": "r²SCAN, with Löwdin's projections of the states", "program": "our DFT code", "known_error": "In our tests on 61 crystals, our DFT code and VASP agreed within 0.05 eV on a centre and 1 point on a share nine times in ten, but another choice of orbitals often changes a share by 10 to 60% of itself, and typically moves a centre by 0.1 eV, or by 0.3 for an early metal's d and 0.7 for a metal's p."}, "notes": ["Our DFT code projects the states on free atoms' orbitals, made orthogonal by Löwdin's method, and our own script averages over energy, so counts and shares are approximate.", "A shell's centre is the mean energy of the middle 80% of its filled states, over all its element's atoms, and its marks are the means around their 10% and 90% points. Its count includes its share of the bonds, so a formally empty shell has one too.", "Energies are from the Fermi level, and states are counted down to −17 eV. A shell may have gaps between its marks, so its centre is a mean and needn't be a level. Weight in a distant band can pull a mark far out, and the centre too.", "Densities of states are of both spins, and are converged to about 5%, except beside narrow peaks and in dips. Those at the Fermi level are averaged over about 0.1 eV, so beside a steep edge they take in its tail.", "The rest of the states lies in shells that aren't named, such as most elements' outer s, or in no orbital, as between the atoms. Most metals' empty p shells aren't projected on, so their neighbours' counts and shares take in part of that weight.", "These states are calculated without spin–orbit coupling, which would split Se 4p."], "structure": {"cell": {"a": 9.559, "c": 12.192}, "sites": [["Mo", "6h", 0.1789, 0.5007, 0.25], ["Mo", "12i", 0.1646, 0.6467, 0.0615], ["Se", "4f", "1/3", "2/3", 0.6031], ["Se", "6h", 0.0099, 0.6414, 0.25], ["Se", "12i", 0.0389, 0.3368, 0.0783]], "relaxed_in": "r²SCAN", "starting_structure": "a measured one from the Crystallography Open Database"}, "values": {"filled_shells": {"Mo 4d": {"electrons_per_atom": 5.1, "centre_eV": -2.37, "lower_mark_eV": -5.8, "upper_mark_eV": -0.4}, "Se 4p": {"electrons_per_atom": 4.3, "centre_eV": -3.03, "lower_mark_eV": -5.0, "upper_mark_eV": -0.9}}, "states_at_the_fermi_level_per_eV_per_atom": 0.45, "mean_states_per_eV_per_atom_in_ranges_from_the_fermi_level": {"−1.5 to 0 eV": 0.92, "−0.3 to 0 eV": 0.74, "0 to 0.3 eV": 0.38, "0 to 1.5 eV": 0.23}, "shares_at_the_fermi_level_percent": {"Mo 4d": 63, "Se 4p": 33, "the rest": 3}, "states_at_the_fermi_level_per_eV_per_atom_of_its_element": {"Mo 4d": 0.63, "Se 4p": 0.27}}, "ground_state": {"method": "r²SCAN", "program": "our DFT code", "energy_above_hull_meV_per_atom": 52, "magnetic_order": "none"}, "notes_on_the_results": {"notes": ["Within 1.5 eV of the Fermi level the density of states, per eV and atom and averaged over about 0.1 eV, is highest (1.34) at the lower end of that range. Within 1.5 eV of the Fermi level it is lowest (0.008) at +0.75 eV."]}, "run_times": {"this_property": ["Our DFT code, r²SCAN single point with density of states (40 atoms, 75 k-points, 384-point k-mesh for the density of states): 3.9 min on 16 vCPUs (Intel Xeon)."]}}